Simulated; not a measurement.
{"formula": "MgZn3S4", "space_group": "P-43m", "property": "electric field gradients and quadrupole couplings", "method": {"name": "r²SCAN", "program": "dft", "known_error": "In our tests on 74 crystals, 83 quadrupole couplings of various elements lay typically 10% from the measured ones, and within 25% four times in five, though small ones can be far off."}, "notes": ["The gradients are for atoms at rest. Vzz is the tensor's principal value of largest size. A coupling is the size of eQVzz/h, for the isotope's tabulated quadrupole moment Q (Stone, IAEA, INDC(NDS)-0833, 2021).", "The remaining notes are on the crystal's structure and ground state.", "The gap in r²SCAN is typically 20 to 30% too narrow, by our tests."], "structure": {"cell": {"a": 5.458}, "sites": [["Mg", "1a", 0, 0, 0], ["Zn", "3c", 0, 0.5, 0.5], ["S", "4e", 0.2562, 0.2562, 0.2562]], "relaxed_in": "r²SCAN", "starting_structure": "a calculated one from the Materials Project"}, "values": {"sites": {"Mg": {"Vzz_1e21_V_per_m2": 0.0}, "Zn": {"Vzz_1e21_V_per_m2": -0.88, "asymmetry": 0.0, "Vzz_axis": "along ⟨100⟩", "isotope": "67Zn", "quadrupole_coupling_size_MHz": 2.59, "highest_NQR_line_MHz": 0.778}, "S": {"Vzz_1e21_V_per_m2": -4.61, "asymmetry": 0.0, "isotope": "33S", "quadrupole_coupling_size_MHz": 7.74, "highest_NQR_line_MHz": 3.87}}}, "ground_state": {"method": "r²SCAN", "program": "dft", "energy_above_hull_meV_per_atom": 19, "magnetic_order": "none"}, "run_times": {"this_property": ["r²SCAN single point with electric field gradients (8 atoms, 256 k-points): 7 s on 4 vCPUs (Intel Xeon)."]}}